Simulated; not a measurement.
{"formula": "TiVZn6", "space_group": "P-6m2", "property": "plasma frequency and Fermi velocity", "method": {"name": "r²SCAN", "program": "The DFT code and BoltzTraP2 26.3.1", "known_error": "In our tests on 28 metals, its plasma frequencies missed the measured ones by 13% in the median and were mostly too high, most of all in the magnets Fe and FeSn, at 1.7 and 2.6 times the measured."}, "notes": ["BoltzTraP2 interpolated the bands from 408 irreducible k-points. The sums over the Fermi surface are at 300 K, without spin–orbit coupling, averaged over magnetic domains. The plasma frequency is Drude's, unscreened. All electrons are taken to have one mean free path λ, which isn't calculated. Correlations that make electrons heavier are left out.", "These are the figures of the magnetic order that is given, and can change much with that order.", "The remaining notes are on the crystal's structure and ground state.", "r²SCAN can give a metal moments that are too large, or that the real one lacks, and can choose the wrong order."], "caution": "The crystal's structure or ground state is in some doubt; see the notes after the results.", "values": {"plasma_frequency_eV": 2.35, "rms_fermi_velocity_1e5_m_per_s": 2.49, "resistivity_times_mean_free_path_1e-16_ohm_m2": 27.2, "lowest_plasma_frequency_eV": 2.34, "highest_plasma_frequency_eV": 2.36, "resistivity_times_mean_free_path_along_best_axis_1e-16_ohm_m2": 21.2, "resistivity_times_mean_free_path_along_worst_axis_1e-16_ohm_m2": 31.7}, "structure": {"cell": {"a": 5.527, "c": 4.309}, "sites": [["Ti", "1a", 0, 0, 0], ["V", "1d", "1/3", "2/3", 0.5], ["Zn", "3j", 0.5012, 0.4988, 0], ["Zn", "3k", 0.8312, 0.1688, 0.5]], "relaxed_in": "r²SCAN", "starting_structure": "a calculated one from the Alexandria database"}, "ground_state": {"method": "r²SCAN", "program": "dft", "energy_above_hull_meV_per_atom": 34, "magnetic_order": "antiferromagnetic"}, "notes_on_the_results": {"notes": ["The plasma frequency is 2.34 eV in the ab plane and 2.36 along c, with a root mean square of 2.35. On their own k-mesh, these sums have 0.49 states per eV and atom at the Fermi level.", "The resistivity times λ is 31.7 × 10⁻¹⁶ Ω m² in the ab plane and 21.2 along c, with a harmonic mean of 27.2.", "The remaining notes are on the crystal's structure and ground state.", "Another structure of this formula, one from Alexandria in space group P4/mmm, lies 31 meV per atom below the crystal.", "A non-collinear magnetic order, of which none was calculated, is likely to be lower.", "In its magnetic order, a distortion shifts atoms by up to 0.01 Å, which is averaged out in the structure that is given."]}, "run_times": {"this_property": ["r²SCAN single point with band energies, 5 runs (16 atoms, 378 k-points, spin-polarised): from 20 s (bands at 72 k-points) to 4.0 min (bands at 320 k-points) on 16 vCPUs, summing to 8.6 min.", "BoltzTraP2, band interpolation and Boltzmann transport, 3 runs (16 atoms, 14 bands): from 3 s (72 irreducible k-points) to 7 s (408 irreducible k-points) on 4 vCPUs (AMD EPYC), summing to 14 s.", "Together these used 2.3 vCPU-hours."]}}